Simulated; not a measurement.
{"formula": "Na4Ce3PuS8", "space_group": "R-3m", "property": "refractive index and optical absorption", "method": {"name": "r²SCAN by independent particles, moved to HSE06's gap, without excitons, local fields, phonons or spin–orbit coupling", "program": "dft", "known_error": "We have no test on magnets, and in our tests on 54 other crystals with direct gaps over 1.2 eV, it missed the refractive index measured below the gap by 3% on average."}, "notes": ["Spin–orbit coupling, which is left out, splits a partly filled f shell, and may change the gap and this spectrum markedly.", "The onsets share the error of HSE06's gap. We have no test on such magnets, and in our tests on four magnetic dioxides of actinides HSE06 missed the measured gap by 0.3 eV on average.", "The remaining notes are on the crystal's structure and ground state.", "r²SCAN leaves the 4f electron of trivalent Ce at the Fermi level, which can make an insulator a metal. A partly filled 4f shell has several states in r²SCAN, and a calculation can end in one that is up to 0.1 eV per atom above the lowest.", "A partly filled 5f shell has several states in r²SCAN, and a calculation can end in one that is up to 0.1 eV per atom above the lowest, with another gap and another ranking of the magnetic orders.", "r²SCAN puts the filled 5f levels of plutonium too high and the empty ones too low, so the real gap may be much wider than r²SCAN's.", "r²SCAN can choose the wrong magnetic order, or give one to a crystal that really has none."], "caution": "Some of these results are doubtful; see the notes after them.", "values": {"refractive_index_at_long_wavelengths": 2.07, "electronic_permittivity": 4.29, "refractive_index_at_589_nm": 2.14, "refractive_index_at_589_nm_by_polarisation": {"across c": 2.19, "along c": 2.02}, "birefringence_at_long_wavelengths": 0.146, "birefringence_at_589_nm": 0.179, "abbe_number": 18, "onset_of_direct_absorption_at_1_per_μm_eV": 2.78, "onset_above_band_gap_eV": 0.0, "onset_of_direct_absorption_at_10_per_μm_eV": 4.84, "direct_absorption_at_589_nm_per_μm": 0, "efficiency_of_an_ideal_solar_cell_0.5_μm_thick_by_direct_absorption_percent": 4.5}, "structure": {"cell": {"a": 8.307, "c": 19.788}, "sites": [["Na", "3a", 0, 0, 0], ["Na", "9e", 0.5, 0, 0], ["Ce", "9d", 0.5, 0, 0.5], ["Pu", "3b", 0, 0, 0.5], ["S", "6c", 0, 0, 0.2454], ["S", "18h", 0.1651, 0.8349, 0.5776]], "relaxed_in": "r²SCAN", "starting_structure": "a calculated one from the Alexandria database"}, "ground_state": {"method": "r²SCAN", "program": "dft", "energy_above_hull_meV_per_atom": 0, "magnetic_order": "antiferromagnetic"}, "notes_on_the_results": {"notes": ["Every transition is moved up by 2.42 eV, which makes the least direct gap 2.78 eV, as in HSE06. That is also its band gap. The calculated cell, of 32 atoms, is nearly 8 copies of a smaller one, whose bands it folds together, so the least direct gap here may be an indirect gap of that smaller cell.", "The transition across r²SCAN's least direct gap is forbidden or nearly so: its Kane energy 2|p|²/m is under 0.01 eV. No transition at that point up to 3.0 eV higher has a mean Kane energy of 1 eV.", "Some polarisation reaches 1 per μm at 2.78 eV, but from 3.04 to 3.33 eV none does, and only at 3.38 eV do they all. By axis, it is first reached at 2.78 eV across c and 2.98 eV along c. In between, the strongest absorption falls back to 0.00 per μm, at 3.16 eV.", "Up to 10 eV, the mean ε₂, smoothed by 0.1 eV, has peaks of 0.37 at 3.5 eV, 5.9 at 6.6 eV and 8.4 at 9.6 eV.", "Sunlight (AM1.5G) offers 3.3 mA/cm² above the band gap of 2.78 eV, of which a film 500 nm thick on a mirror, with no reflection at its front, absorbs 2.0. With only the radiative loss of a perfect absorber with that gap, a film's efficiency would be 4.5%. That is as uncertain as the absorption near the edge.", "The shift exceeds the gap that it corrects, so the strength of the absorption near the edge is uncertain. Where that absorption is strong, the index is uncertain too, even at long wavelengths. In a magnet one shift for all transitions is crude, and those within an ion's own shell, which colour many such crystals, are missing. With Pu, spin–orbit coupling could lower the edge by anything from almost nothing to about 1.2 eV, and no value from this spectrum is corrected for that. If p, d or f levels of Pu form a band edge, spin–orbit coupling mixes them, which can brighten a weak or forbidden transition, though not one that parity forbids, and can shrink the spread between polarisations. r²SCAN misplaces the f levels of Ce and Pu, so the transitions from or to them are unreliable.", "The order of its spins splits polarisations that the given structure makes alike, so the spread of the onsets is unsure, and the birefringence may owe something to that order.", "A weaker band lies below the main absorption, and the onset at 1 per μm may be either's.", "The remaining notes are on the crystal's structure and ground state.", "The ground state's moments on plutonium are the spins alone, without the orbital moments that spin–orbit coupling brings. The real moments on plutonium, and their order, may be quite different, or they may vanish.", "The ground state's band edges weren't searched for again with spin–orbit coupling, so its gap with that may be too wide."]}, "run_times": {"this_property": ["HSE06 single point with band energies, with its SCF unconverged (32 atoms, 15 k-points, bands at 6 k-points, spin-polarised): 1.7 min on 32 vCPUs (AMD EPYC).", "HSE06 single point with band energies, 2 runs (32 atoms, 15 k-points, bands at 6 k-points, spin-polarised): 39 to 43 min each on 32 vCPUs (AMD EPYC).", "PBEsol+U single point, 2 runs (32 atoms, 3 k-points, spin-polarised): 38 s to 8.1 min each on 4 vCPUs (AMD EPYC).", "PBEsol+U search for the lowest filling of the orbitals (32 atoms, 3 k-points, spin-polarised, light settings): 5.3 min on 4 vCPUs (AMD EPYC).", "r²SCAN single point with independent-particle optics, with its SCF unconverged (32 atoms, 64 k-points, 240 empty bands, spin-polarised): 13 min on 16 vCPUs (AMD EPYC).", "r²SCAN single point with independent-particle optics (32 atoms, 64 k-points, 240 empty bands, k·p interpolation between the k-points, spin-polarised): 1.9 h on 32 vCPUs (AMD EPYC).", "r²SCAN single point with independent-particle optics, 2 runs (32 atoms, 64 k-points, 1 k-point for the optics, 136 empty bands, spin-polarised): 18 to 27 min each on 16 vCPUs (AMD EPYC).", "Together these used 121 vCPU-hours."]}}